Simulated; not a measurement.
{"formula": "Ca3OsN3", "space_group": "P6_3/m", "property": "orbital make-up of the electronic states", "method": {"name": "r²SCAN, with Löwdin's projections of the states", "program": "our DFT code", "known_error": "In our tests on 61 crystals, our DFT code and VASP agreed within 0.05 eV on a centre and 1 point on a share nine times in ten, but another choice of orbitals often changes a share by 10 to 60% of itself, and typically moves a centre by 0.1 eV, or by 0.3 for an early metal's d and 0.7 for a metal's p."}, "notes": ["Our DFT code projects the states on free atoms' orbitals, made orthogonal by Löwdin's method, and our own script averages over energy, so counts and shares are approximate.", "A shell's centre is the mean energy of the middle 80% of its filled states, over all its element's atoms, and its marks are the means around their 10% and 90% points. Its count includes its share of the bonds, so a formally empty shell has one too.", "What a shell has below the lowest energy that is counted, as in the 2s bands of N, O and F, is left out, so its count can be short.", "Energies are from the Fermi level, and states are counted down to −12 eV. A shell may have gaps between its marks, so its centre is a mean and needn't be a level. Weight in a distant band can pull a mark far out, and the centre too.", "Densities of states are of both spins, and are converged to about 5%, except beside narrow peaks and in dips. Those at the Fermi level are averaged over about 0.1 eV, so beside a steep edge they take in its tail.", "The rest of the states lies in shells that aren't named, such as most elements' outer s, or in no orbital, as between the atoms. Most metals' empty p shells aren't projected on, so their neighbours' counts and shares take in part of that weight.", "The empty d shell of Ca is projected on for the shares, and not for the counts.", "The d shell of Ca is wide enough to take in part of the neighbours' states, so its weight at the Fermi level can be too high.", "These states are calculated without spin–orbit coupling, which would split Os 5d.", "The remaining notes are on the crystal's structure and ground state.", "The magnetic orders were compared without spin–orbit coupling, which is strong on Os, and can change which is lowest.", "r²SCAN can give a metal moments that are too large, or that the real one lacks, and can choose the wrong order."], "caution": "The crystal's structure or ground state is in some doubt; see the notes after the results.", "values": {"filled_shells": {"Os 5d": {"electrons_per_atom": 6.1, "centre_eV": -4.66, "lower_mark_eV": -6.6, "upper_mark_eV": -0.9}, "N 2p": {"electrons_per_atom": 4.4, "centre_eV": -4.44, "lower_mark_eV": -6.3, "upper_mark_eV": -2.4}}, "states_at_the_fermi_level_per_eV_per_atom": 0.26, "mean_states_per_eV_per_atom_in_ranges_from_the_fermi_level": {"−1.5 to 0 eV": 0.29, "−0.3 to 0 eV": 0.28, "0 to 0.3 eV": 0.76, "0 to 1.5 eV": 0.45}, "shares_at_the_fermi_level_percent": {"Os 5d": 33, "Ca 3d": 33, "N 2p": 21, "the rest": 13}, "states_at_the_fermi_level_per_eV_per_atom_of_its_element": {"Ca 3d": 0.2, "Os 5d": 0.61, "N 2p": 0.13}}, "structure": {"cell": {"a": 7.375, "c": 4.956}, "sites": [["Ca", "6h", 0.3549, 0.095, 0.25], ["Os", "2c", "1/3", "2/3", 0.25], ["N", "6h", 0.1002, 0.7014, 0.25]], "relaxed_in": "r²SCAN", "starting_structure": "a calculated one, made by putting other elements into a structure from the Materials Project or the Crystallography Open Database and relaxing it with the learned potential PET-OMat"}, "ground_state": {"method": "r²SCAN", "program": "our DFT code", "energy_above_hull_meV_per_atom": 67, "magnetic_order": "antiferromagnetic"}, "notes_on_the_results": {"notes": ["Within 1.5 eV of the Fermi level the density of states, per eV and atom and averaged over about 0.1 eV, is highest (0.87) at +0.15 eV. It stays above half of that from +0.03 to +0.53 eV. Unaveraged, it is under 0.002, as in a gap or a very light band, from about −2.83 to −1.18 eV.", "The remaining notes are on the crystal's structure and ground state.", "The crystal lies 67 meV per atom above another structure of this formula, one from OQMD in space group Cmcm.", "Spin–orbit coupling takes the ground state's density of states at the Fermi level from 0.26 to 0.34 per eV per atom."]}, "run_times": {"this_property": ["Our DFT code, r²SCAN single point with density of states, 2 runs (14 atoms, 252 k-points, 1,573-point k-mesh for the density of states, spin-polarised): 2.1 to 3.2 min each on 16 vCPUs (Intel Xeon).", "Of these, the runs added for the analysis of the shells (methods run: r²SCAN) used 33 vCPU-minutes.", "Of these, the runs added for the analysis of the Fermi level (methods run: r²SCAN) used 52 vCPU-minutes.", "A calculation may also rest on runs that weren't added for it."]}}